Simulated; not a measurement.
{"formula": "Ni2Pt6Sn", "space_group": "C2/m", "property": "relaxed structure and formation energy", "method": {"name": "r²SCAN", "program": "our DFT code", "known_error": "On magnetic metals in our tests, it missed measured formation enthalpies by 0.08 eV per atom and volumes by 2% on average. Its competing phases and elements may have used any of our builds. Put on one zero, their energies agreed within 0.13 meV per atom in nine of ten, but about one magnetic run in fifty ended in another state."}, "notes": ["A learned potential took the relaxation's first steps, and DFT finished it. No distortion of lower symmetry was looked for, except any that an order of spins or orbitals brings, so the crystal may be unstable against one.", "The values with spin–orbit coupling rest on a further run, with no atom moved and the spins started along c. All the others leave it out. In our tests on six compounds, our DFT code and VASP differed by 0.01 eV per atom on average in the coupling's effect on the formation energy.", "The hull is built from a list of measured and predicted phases of these elements, in the same method. Most of those were relaxed by a learned potential and then loosely by DFT, which in a few left the potential's cell as it was.", "In our tests the cohesive energies of 22 transition metals missed by 0.4 eV per atom on average, and a compound carries its elements' errors in proportion.", "The states at the Fermi level are averaged over about 0.1 eV.", "A label such as Pt1 counts that element's sites, in the structure's order.", "The formation energy is relative to ferromagnetic fcc Ni, fcc Pt and grey Sn.", "Our list of phases has no other structure of this formula, so none was compared.", "r²SCAN puts grey tin, the reference for Sn, about 0.1 eV per atom too far below white tin, the metal (against the real difference in Mehl et al., arXiv:2010.07168). So a metal's formation energy can be about 0.1 eV too high for each Sn atom, as our fit to measured intermetallics also finds, with a wide scatter. That changes its energy above the hull only where elemental Sn is a competing phase.", "r²SCAN can give a metal moments that are too large, or that the real one lacks, and can choose the wrong order."], "caution": "Some of these results are doubtful; see the notes after them.", "structure": {"cell": {"a": 8.633, "b": 3.941, "c": 8.22, "beta": 106.69}, "sites": [["Ni", "4i", 0.3221, 0, 0.761], ["Pt", "4i", 0.0047, 0, 0.3266], ["Pt", "4i", 0.3356, 0, 0.4488], ["Pt", "4i", 0.336, 0, 0.109], ["Sn", "2a", 0, 0, 0]], "relaxed_in": "r²SCAN", "before_relaxation": {"source": "a calculated one from the Alexandria database", "space_group": "C2/m", "cell": {"a": 8.69, "b": 3.957, "c": 8.321, "beta": 107.25}, "sites": [["Ni", "4i", 0.3252, 0, 0.767], ["Pt", "4i", 0.0017, 0, 0.3284], ["Pt", "4i", 0.3337, 0, 0.4474], ["Pt", "4i", 0.3353, 0, 0.1116], ["Sn", "2a", 0, 0, 0]]}}, "values": {"formation_energy_eV_per_atom": -0.193, "energy_above_hull_meV_per_atom": 52, "cohesive_energy_eV_per_atom": 5.38, "band_gap_eV": 0.0, "states_at_fermi_level_per_eV_per_atom": 0.8, "unenhanced_sommerfeld_coefficient_mJ_per_K2_per_mol_of_atoms": 1.89, "density_g_per_cm3": 17.44, "volume_Å3_per_atom": 14.88, "magnetic_order": "antiferromagnetic", "kind_of_order_is_decided_in_this_method": false, "net_moment_μB_per_formula_unit": 0.0, "formation_energy_with_spin_orbit_eV_per_atom": -0.172, "band_gap_with_spin_orbit_eV": 0.0, "states_at_fermi_level_with_spin_orbit_per_eV_per_atom": 0.82, "dimensions_of_bonding": 3, "is_polar": false, "nearest_neighbours_Å": {"Ni–Pt": 2.6, "Pt–Sn": 2.67}, "neighbours": {"Ni": "10 Pt at 2.60 to 2.84 Å and 2 Sn at 2.89 Å [cuboctahedron]", "Pt1": "1 Sn at 2.67 Å, 3 Ni (2 at 2.69 and 1 at 2.70 Å) and 8 Pt at 2.74 to 2.88 Å [cuboctahedron]", "Pt2": "3 Ni (1 at 2.60 and 2 at 2.71 Å) and 9 Pt at 2.72 to 2.80 Å [cuboctahedron]", "Pt3": "3 Sn (2 at 2.72 and 1 at 2.78 Å), 5 Pt (2 at 2.78 and 3 at 2.79 Å) and 4 Ni (2 at 2.78, 1 at 2.83 and 1 at 2.84 Å) [cuboctahedron]", "Sn": "8 Pt (2 at 2.67, 4 at 2.72 and 2 at 2.78 Å) and 4 Ni at 2.89 Å [cuboctahedron]"}, "shortest_distances_of_other_pairs_Å": {"Ni–Ni": 3.94, "Sn–Sn": 3.94}, "lowest_mixture_of_other_formulas": [{"formula": "Pt3Sn", "space_group": "Pm-3m", "share_of_atoms": 0.444, "formation_energy_eV_per_atom": -0.393, "structure_is_from": "the Materials Project"}, {"formula": "NiPt2", "space_group": "I4/mmm", "share_of_atoms": 0.333, "formation_energy_eV_per_atom": -0.125, "structure_is_from": "Alexandria"}, {"formula": "NiPt", "space_group": "P4/mmm", "share_of_atoms": 0.222, "formation_energy_eV_per_atom": -0.132, "structure_is_from": "the Materials Project"}], "energy_above_that_mixture_meV_per_atom": 52}, "notes_on_the_results": {"notes": ["The magnetic order is undecided, since the lowest states are too close to rank with confidence."]}, "run_times": {"relaxation_and_ground_state": ["The learned potential PET-OMat, first guess at the structure, which DFT may not use (9 atoms): 9 s on 4 vCPUs (AMD EPYC).", "Our DFT code, r²SCAN single point, 4 runs (9 atoms): from 15 s (240 k-points, light settings) to 40 s (240 k-points, spin-polarised, light settings) on 4 vCPUs (AMD EPYC), summing to 1.7 min.", "Our DFT code, r²SCAN single point, 18 runs (spin-polarised): from 10 s (9 atoms, 320 k-points, light settings) to 78 s (36 atoms, 96 k-points, light settings) on 16 vCPUs (AMD EPYC), summing to 8.1 min.", "Our DFT code, r²SCAN relaxation, 2 runs (spin-polarised): 22 s (9 atoms, 288 k-points, 5 steps) and 79 s (18 atoms, 392 k-points, 4 steps) on 16 vCPUs (AMD EPYC).", "Our DFT code, r²SCAN single point with band energies (18 atoms, 392 k-points, bands at 232 k-points, spin-polarised): 92 s on 16 vCPUs (AMD EPYC).", "Our DFT code, r²SCAN single point with density of states (18 atoms, 100 k-points, 800-point k-mesh for the density of states, spin-polarised): 52 s on 16 vCPUs (AMD EPYC).", "Our DFT code, r²SCAN+SOC single point with density of states (18 atoms, 100 k-points, 800-point k-mesh for the density of states): 3.9 min on 16 vCPUs (AMD EPYC).", "Together these used 4.4 vCPU-hours."]}}